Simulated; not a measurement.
{"material": "amorphous SiO₂/largely crystalline HfO₂ with an oxide layer of 75% La and 25% Rb", "family": "dipole layers between amorphous silica and largely crystalline hafnia", "design": {"dopant": "Rb", "codopant": "La", "share": 75}, "added_cations_1e14_per_cm2": {"La": 5.44, "Rb": 1.81}, "method": "Learned potentials made this structure. NEP89 quenched the two films, and PET-MAD relaxed them, and then, with every mass set to 25 u, melted the middle of the stack at 5000 K, held it at 3200 K for 4.5 ps, cooled it to 1400 K in 9 ps and then to 100 K, and relaxed it. r²SCAN at 500 eV (PAW, Γ point, dipole correction) then relaxed it for up to 12 steps, towards 0.12 eV/Å. Atoms tagged 0 stayed where the potentials put them, and those tagged 2 moved as one body. The undoped stacks' and crystalline oxides' values were calculated beforehand in the DFT code, with the same PAW files. A threshold shift is the vacuum step of a blank, which is the same stack with a layer of HfO₂, less this stack's.", "check_against_measurements": "This method missed its check: for six elements, differences between mean shifts were 0.32 V off, where 0.25 was allowed and predicting no change gives 0.44. That supports a large change's direction, and not its size. The other quantities are unchecked. No measured shift was compared for Rb.", "limits": "There is no silicon channel, gate metal or fixed charge, and the layer was put at the interface by hand. The potentials have no explicit long-range electrostatics. PET-MAD's energies favour large dipoles more than r²SCAN's do, so it probably exaggerates differences between layers. The slab's free faces can set its gap. The melt's height is fixed by an assumed volume for each oxide, which the added thickness mostly repeats.", "note": "This is one small glass. Its step scatters from glass to glass by 0.6 to 1.2 V, depending on the layer, so only the mean of many is a prediction. A state's shares are as the DFT code divides it among the atoms, and another division would give other shares.", "zero_of_the_shifts": "The blank only adds HfO₂ to HfO₂, which should shift nothing, yet its vacuum step lies 0.26 ± 0.05 V from that of the stack with no layer, for an unknown cause. So the zero of these shifts is unsure by about that much, and those from the blank were mostly more negative than the measured ones.", "threshold_shift_of_all_cells_V": {"mean": -1.153, "standard_error": 0.085, "cells": 126, "mean_from_the_stack_with_no_layer": -0.885}, "r2SCAN": {"vacuum_step_hafnia_less_silica_eV": -0.367, "slab_gap_eV": 4.253, "highest_filled_state_shares": {"O": 0.95, "Si": 0.0, "Hf": 0.04, "La": 0.01, "Rb": 0.0}, "lowest_empty_state_shares": {"O": 0.64, "Si": 0.15, "Hf": 0.05, "La": 0.12, "Rb": 0.05}, "threshold_shift_V": -1.259, "largest_force_left_eV_per_angstrom": 0.1, "dopants": {"La": {"effective_coordination_number": 5.06, "oxygen_bond_angstrom": 2.425, "share_of_its_oxygens_on_Si": 0.17, "share_of_its_oxygens_on_Hf": 0.78}, "Rb": {"effective_coordination_number": 6.68, "oxygen_bond_angstrom": 3.035, "share_of_its_oxygens_on_Si": 0.81, "share_of_its_oxygens_on_Hf": 0.25}}, "Si_O_Si_bridges": 45, "oxygens_on_one_Si": 6, "O_O_bonds": 0}, "structure_from_the_learned_potentials": {"cell_angstrom": [10.5, 10.5, 30.0], "elements": "O Si O O O O O O O O O O O Si Si Si O O Si Si O O O O Si Si O Si Si O Si O Si O O O O Si O Si Si O O O Si O O O O O Si O O O O O O O Si O Si O Si O O Si Si Si Si O O O O Hf O O O Hf O O O Hf O O Hf O O Hf Hf O O Hf O O O O Hf O O O O Hf Hf O Hf O Hf Hf O Hf O O O Hf O O Hf O O Hf O O O Hf Hf O Hf O O O O Hf Hf O O Hf O O O O O Hf O O La La La O Rb O O O O O O La Rb La La O O O", "tags": "100110001110111100110010000011100110110001111101011010011110000111001100121121222111221122211111122121222221211212221121221121112212211221112221111111111111111111", "positions_angstrom": [[5.555, 10.399, 10.515], [8.002, 7.991, 6.248], [7.133, 3.147, 7.619], [7.842, 6.602, 9.711], [0.562, 4.348, 9.799], [8.863, 3.274, 5.712], [6.727, 7.056, 5.862], [1.797, 2.548, 8.698], [8.918, 7.977, 12.501], [0.598, 6.356, 13.098], [3.374, 6.285, 12.513], [3.029, 1.208, 6.784], [10.499, 1.84, 13.426], [6.657, 0.839, 11.202], [7.825, 4.828, 14.849], [1.861, 6.954, 12.257], [7.755, 9.486, 5.587], [6.931, 1.698, 5.363], [4.237, 5.206, 11.578], [2.9, 9.703, 12.164], [6.109, 5.636, 7.995], [7.339, 0.576, 7.723], [7.104, 3.536, 14.029], [2.779, 5.827, 8.6], [5.842, 5.8, 6.408], [6.678, 1.872, 8.49], [9.803, 2.257, 8.167], [6.895, 0.259, 6.164], [4.684, 9.262, 9.773], [1.532, 6.622, 10.71], [9.645, 7.007, 13.637], [10.271, 7.116, 8.38], [10.006, 3.238, 6.849], [0.159, 1.888, 10.741], [4.998, 4.244, 12.592], [5.298, 10.439, 6.166], [5.407, 5.728, 10.596], [5.72, 3.017, 13.362], [10.113, 4.796, 7.295], [2.876, 5.554, 7.0], [8.895, 7.682, 9.038], [7.15, 1.874, 10.036], [4.533, 2.498, 14.326], [3.396, 9.08, 10.735], [9.035, 9.305, 11.599], [9.069, 4.099, 15.614], [8.03, 8.326, 7.833], [3.037, 4.457, 10.774], [1.516, 6.285, 6.415], [3.92, 8.208, 17.03], [0.5, 1.071, 12.134], [4.183, 9.732, 8.332], [6.112, 1.761, 12.399], [0.881, 2.665, 6.2], [4.234, 6.1, 6.277], [9.222, 8.854, 10.071], [1.938, 8.495, 12.722], [2.102, 0.635, 12.096], [1.914, 5.275, 9.884], [3.01, 3.944, 6.807], [10.464, 6.344, 6.956], [6.355, 4.455, 5.592], [4.367, 0.51, 7.37], [8.547, 5.812, 13.735], [10.315, 10.119, 12.039], [6.233, 6.47, 9.404], [2.219, 2.569, 7.118], [7.271, 3.165, 6.007], [0.364, 2.74, 9.404], [5.567, 7.948, 9.478], [9.401, 7.14, 5.95], [5.075, 1.674, 8.272], [7.936, 10.105, 16.904], [9.227, 10.041, 24.21], [1.321, 9.95, 17.995], [0.684, 10.132, 20.687], [5.726, 8.577, 22.816], [9.333, 0.846, 20.418], [2.226, 0.8, 22.63], [2.227, 3.325, 22.818], [7.477, 0.834, 24.585], [7.451, 3.469, 18.443], [0.446, 2.111, 21.033], [2.317, 7.538, 19.065], [7.476, 7.458, 23.106], [3.975, 6.085, 24.577], [7.434, 1.317, 21.005], [4.226, 8.435, 18.981], [2.227, 10.042, 24.211], [3.978, 8.893, 24.637], [9.225, 0.794, 22.626], [5.568, 0.679, 20.474], [4.035, 2.026, 20.972], [8.777, 4.947, 18.31], [5.72, 1.941, 18.926], [7.203, 2.3, 16.743], [6.228, 0.61, 17.176], [3.977, 0.835, 24.581], [2.227, 8.575, 22.819], [7.45, 7.013, 20.907], [5.727, 6.051, 22.624], [2.037, 1.074, 17.118], [3.976, 2.21, 23.11], [9.226, 3.32, 22.821], [5.727, 4.794, 24.206], [7.474, 3.644, 24.636], [3.975, 7.461, 23.108], [4.059, 3.302, 18.964], [7.476, 8.892, 24.633], [5.874, 5.868, 20.448], [5.931, 9.801, 18.885], [0.478, 3.642, 24.636], [5.633, 7.0, 18.742], [5.728, 10.043, 24.21], [9.228, 8.572, 22.818], [0.474, 6.083, 24.586], [0.474, 8.581, 19.414], [5.61, 4.431, 18.213], [9.23, 6.044, 22.625], [2.18, 0.915, 20.572], [2.221, 6.049, 22.627], [3.977, 3.644, 24.636], [2.026, 6.091, 15.984], [2.328, 6.097, 20.499], [0.476, 7.455, 23.111], [7.129, 4.263, 20.385], [4.111, 0.602, 14.802], [0.507, 7.188, 20.964], [0.477, 8.891, 24.637], [7.476, 6.086, 24.577], [5.853, 10.461, 15.308], [2.226, 4.793, 24.209], [7.475, 2.207, 23.111], [3.072, 4.125, 17.472], [2.392, 1.99, 18.909], [0.477, 2.206, 23.11], [5.726, 3.327, 22.815], [2.23, 0.038, 15.349], [8.968, 2.194, 19.004], [9.069, 9.5, 19.528], [5.729, 0.801, 22.629], [9.227, 4.792, 24.21], [0.474, 0.832, 24.581], [0.649, 2.338, 16.47], [0.602, 4.716, 17.268], [9.15, 1.755, 15.475], [1.426, 8.234, 16.122], [3.718, 10.066, 20.195], [6.382, 8.172, 13.912], [6.667, 5.67, 15.59], [3.912, 4.77, 20.315], [4.083, 1.138, 16.851], [4.12, 7.284, 20.93], [4.13, 9.881, 13.168], [1.064, 4.891, 19.568], [4.45, 5.837, 16.672], [1.88, 3.819, 13.899], [9.394, 5.042, 20.542], [7.917, 8.168, 18.062], [9.899, 7.842, 14.956], [10.203, 7.532, 17.899], [7.758, 10.304, 11.802]]}, "structure_after_r2SCAN": {"cell_angstrom": [10.5, 10.5, 30.0], "elements": "O Si O O O O O O O O O O O Si Si Si O O Si Si O O O O Si Si O Si Si O Si O Si O O O O Si O Si Si O O O Si O O O O O Si O O O O O O O Si O Si O Si O O Si Si Si Si O O O O Hf O O O Hf O O O Hf O O Hf O O Hf Hf O O Hf O O O O Hf O O O O Hf Hf O Hf O Hf Hf O Hf O O O Hf O O Hf O O Hf O O O Hf Hf O Hf O O O O Hf Hf O O Hf O O O O O Hf O O La La La O Rb O O O O O O La Rb La La O O O", "tags": "100110001110111100110010000011100110110001111101011010011110000111001100121121222111221122211111122121222221211212221121221121112212211221112221111111111111111111", "positions_angstrom": [[5.692, 10.327, 10.454], [8.002, 7.991, 6.248], [7.133, 3.147, 7.619], [7.858, 6.585, 9.702], [0.586, 4.354, 9.804], [8.863, 3.274, 5.712], [6.727, 7.056, 5.862], [1.797, 2.548, 8.698], [9.08, 7.968, 12.609], [0.762, 6.31, 13.138], [3.495, 6.232, 12.5], [3.029, 1.208, 6.784], [10.679, 1.753, 13.445], [6.755, 0.782, 11.187], [8.054, 4.685, 14.849], [1.995, 6.93, 12.282], [7.755, 9.486, 5.587], [6.931, 1.698, 5.363], [4.301, 5.112, 11.576], [3.043, 9.688, 12.199], [6.109, 5.636, 7.995], [7.339, 0.576, 7.723], [7.227, 3.534, 13.941], [2.779, 5.827, 8.6], [5.842, 5.8, 6.408], [6.678, 1.872, 8.49], [9.803, 2.257, 8.167], [6.895, 0.259, 6.164], [4.736, 9.236, 9.755], [1.615, 6.619, 10.738], [9.828, 6.96, 13.718], [10.271, 7.116, 8.38], [10.006, 3.238, 6.849], [0.228, 1.879, 10.751], [4.997, 4.098, 12.588], [5.298, 10.439, 6.166], [5.491, 5.635, 10.613], [5.845, 2.941, 13.365], [10.113, 4.796, 7.295], [2.876, 5.554, 7.0], [8.895, 7.682, 9.038], [7.193, 1.853, 10.019], [4.775, 2.375, 14.428], [3.491, 9.061, 10.756], [9.141, 9.26, 11.645], [9.277, 3.885, 15.558], [8.03, 8.326, 7.833], [3.081, 4.418, 10.75], [1.516, 6.285, 6.415], [4.308, 7.961, 17.181], [0.632, 1.026, 12.115], [4.183, 9.732, 8.332], [6.2, 1.692, 12.381], [0.881, 2.665, 6.2], [4.234, 6.1, 6.277], [9.239, 8.803, 10.107], [2.101, 8.464, 12.768], [2.23, 0.602, 12.054], [1.949, 5.266, 9.904], [3.01, 3.944, 6.807], [10.464, 6.344, 6.956], [6.355, 4.455, 5.592], [4.367, 0.51, 7.37], [8.748, 5.75, 13.786], [10.449, 10.077, 11.98], [6.253, 6.428, 9.416], [2.219, 2.569, 7.118], [7.271, 3.165, 6.007], [0.374, 2.742, 9.417], [5.551, 7.882, 9.45], [9.401, 7.14, 5.95], [5.075, 1.674, 8.272], [8.275, 9.862, 16.959], [9.659, 9.714, 24.356], [1.681, 9.657, 18.076], [1.128, 9.826, 20.794], [6.158, 8.25, 22.963], [9.75, 0.556, 20.546], [2.659, 0.473, 22.776], [2.66, 2.999, 22.965], [7.909, 0.507, 24.732], [7.826, 3.183, 18.543], [0.862, 1.8, 21.169], [2.732, 7.245, 19.212], [7.908, 7.132, 23.253], [4.407, 5.758, 24.724], [7.857, 1.019, 21.148], [4.641, 8.152, 19.126], [2.659, 9.716, 24.358], [4.41, 8.566, 24.784], [9.657, 0.468, 22.773], [5.991, 0.399, 20.599], [4.465, 1.733, 21.108], [9.174, 4.632, 18.393], [6.124, 1.641, 19.038], [7.543, 2.022, 16.822], [6.569, 0.329, 17.264], [4.409, 0.508, 24.728], [2.659, 8.249, 22.966], [7.884, 6.693, 21.041], [6.16, 5.725, 22.771], [2.378, 0.815, 17.246], [4.409, 1.883, 23.257], [9.659, 2.994, 22.968], [6.159, 4.467, 24.353], [7.906, 3.318, 24.783], [4.407, 7.134, 23.255], [4.452, 3.018, 19.07], [7.908, 8.566, 24.78], [6.278, 5.599, 20.603], [6.334, 9.524, 18.983], [0.91, 3.315, 24.783], [6.064, 6.718, 18.876], [6.16, 9.717, 24.356], [9.66, 8.245, 22.965], [0.906, 5.756, 24.733], [0.882, 8.285, 19.534], [5.985, 4.108, 18.265], [9.662, 5.718, 22.772], [2.605, 0.628, 20.722], [2.653, 5.722, 22.774], [4.409, 3.317, 24.782], [2.378, 5.863, 16.052], [2.732, 5.808, 20.644], [0.908, 7.128, 23.258], [7.503, 3.977, 20.467], [4.426, 0.453, 14.91], [0.928, 6.9, 21.105], [0.909, 8.565, 24.784], [7.908, 5.759, 24.724], [6.112, 10.172, 15.393], [2.658, 4.466, 24.356], [7.908, 1.881, 23.258], [3.409, 3.891, 17.638], [2.802, 1.679, 19.038], [0.909, 1.88, 23.257], [6.159, 3.0, 22.962], [2.577, -0.19, 15.46], [9.321, 1.877, 19.124], [9.489, 9.216, 19.639], [6.161, 0.474, 22.776], [9.659, 4.465, 24.356], [0.907, 0.505, 24.728], [1.004, 2.108, 16.592], [1.004, 4.498, 17.42], [9.493, 1.542, 15.592], [1.753, 7.996, 16.199], [4.14, 9.78, 20.325], [6.447, 7.905, 13.866], [6.944, 5.526, 15.667], [4.325, 4.486, 20.418], [4.421, 0.962, 16.948], [4.547, 6.984, 21.071], [4.301, 9.885, 13.159], [1.452, 4.613, 19.726], [4.812, 5.591, 16.818], [2.07, 3.718, 13.999], [9.765, 4.774, 20.667], [8.312, 7.904, 18.149], [10.146, 7.73, 15.06], [10.609, 7.222, 18.007], [7.867, 10.271, 11.813]]}, "run_times": ["melt and quench of 2 cells with the learned potential PET-MAD, 64 runs (162 atoms): 1,971 to 5,144 s each on 4 vCPUs (AMD EPYC, Intel Xeon).", "r²SCAN relaxation, 126 runs (162 atoms): 99 to 1,410 s each on 16 vCPUs (AMD EPYC, Intel Xeon).", "HSE06 single point, 4 runs (162 atoms): 381 to 1,614 s each on 16 vCPUs (AMD EPYC, Intel Xeon)."]}